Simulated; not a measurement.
{"formula": "AlTaS4", "space_group": "P2/m", "property": "Seebeck coefficient against doping and temperature", "of": {"carriers": "electrons"}, "method": {"name": "Boltzmann equation at a constant relaxation time, on r²SCAN's bands with spin–orbit coupling and without rVV10", "program": "The DFT code and BoltzTraP2 26.3.1", "known_error": "In our tests on 18 doped crystals with gaps under 1 eV in r²SCAN, it missed 76 measured coefficients by 24 μV/K in the median, and nine in ten by under 100."}, "notes": ["BoltzTraP2 interpolated the bands from 532 k-points that symmetry leaves distinct, and misses further points near the edges by about 1 meV.", "The undoped values hang on the gap, and the coefficient above all on the assumption that electrons and holes have the same relaxation time.", "Each mass is that of one parabolic band with as many electrons and the same conductivity or Seebeck coefficient. Those are of the electrons alone, and count the undoped crystal's own among them.", "While one sign of carrier conducts, the coefficient depends on how the relaxation time changes with energy, and not on its length. The second set of values has scattering in proportion to the density of states, which in doped crystals missed measurements by more, nearly always falling short, and sometimes had the wrong sign.", "The highest power factor is sought among the dopings of 10¹⁷ to 10²¹ per cm³ that give the coefficient the carriers' own sign, and leave the Fermi level within 0.5 eV of the gap.", "Doping only moves the Fermi level in the static crystal's bands, which is crude at 10²¹ per cm³. Phonon drag and polarons are left out, and whether the crystal can be so doped or so heated isn't calculated."], "caution": "Some of these results are doubtful; see the notes after them.", "structure": {"cell": {"a": 6.035, "b": 3.431, "c": 6.254, "beta": 109.13}, "sites": [["Al", "1a", 0, 0, 0], ["Ta", "1e", 0.5, 0.5, 0], ["S", "2m", 0.2567, 0, 0.7553], ["S", "2n", 0.237, 0.5, 0.2262]], "relaxed_in": "r²SCAN+rVV10", "starting_structure": "a calculated one from the Alexandria database"}, "values": {"net_doping_per_cm3": [1e+18, 1e+19, 1e+20, 1e+21], "seebeck_coefficient_microvolt_per_K": {"300 K": [-380, -284, -122, -28], "600 K": [-130, -204, -184, -51], "900 K": [-89, -109, -181, -74]}, "seebeck_coefficient_with_scattering_by_density_of_states_microvolt_per_K": {"300 K": [-267, -151, -81, -10], "600 K": [-152, -179, -131, -27], "900 K": [-140, -145, -147, -39]}, "seebeck_coefficient_by_axis_microvolt_per_K": {"best conducting": {"300 K": [-452, -292, -125, -31], "600 K": [-300, -303, -190, -54], "900 K": [-222, -227, -213, -75]}, "second": {"300 K": [-202, -267, -112, 5], "600 K": [187, 22, -159, -9], "900 K": [161, 130, -87, -42]}, "third": {"300 K": [-33, -174, -38, -16], "600 K": [185, 222, 9, -166], "900 K": [240, 248, 265, -256]}}, "conductivity_over_relaxation_time_1e18_per_ohm_m_s": {"300 K": [0.13, 1.0, 9.1, 60], "600 K": [1.4, 1.8, 8.3, 58], "900 K": [5.0, 5.2, 9.1, 56]}, "conductivity_over_relaxation_time_by_axis_1e18_per_ohm_m_s": {"best conducting": {"300 K": [0.3, 2.5, 23, 160], "600 K": [2.8, 3.9, 21, 160], "900 K": [10, 11, 23, 150]}, "second": {"300 K": [0.071, 0.46, 3.8, 14], "600 K": [1.0, 0.97, 3.2, 13], "900 K": [3.1, 3.0, 3.5, 13]}, "third": {"300 K": [0.026, 0.1, 0.37, 0.72], "600 K": [0.47, 0.41, 0.32, 0.94], "900 K": [1.7, 1.6, 0.89, 1.8]}}, "undoped_seebeck_coefficient_microvolt_per_K": {"300 K": -170, "600 K": -120, "900 K": -87}, "undoped_seebeck_coefficient_with_scattering_by_density_of_states_microvolt_per_K": {"300 K": -190, "600 K": -148, "900 K": -139}, "undoped_seebeck_coefficient_by_axis_microvolt_per_K": {"best conducting": {"300 K": -456, "600 K": -298, "900 K": -221}, "second": {"300 K": 297, "600 K": 201, "900 K": 164}, "third": {"300 K": -25, "600 K": 185, "900 K": 239}}, "undoped_conductivity_over_relaxation_time_1e18_per_ohm_m_s": {"300 K": 0.071, "600 K": 1.4, "900 K": 4.9}, "undoped_conductivity_over_relaxation_time_by_axis_1e18_per_ohm_m_s": {"best conducting": {"300 K": 0.12, "600 K": 2.7, "900 K": 10}, "second": {"300 K": 0.069, "600 K": 1.1, "900 K": 3.1}, "third": {"300 K": 0.021, "600 K": 0.47, "900 K": 1.7}}, "undoped_carriers_of_each_sign_per_cm3": {"300 K": 4.5e+17, "600 K": 1.1e+19, "900 K": 4.5e+19}, "fermi_level_above_the_conduction_band_bottom_eV": {"300 K": [-0.05, 0.01, 0.09, 0.35], "600 K": [-0.07, -0.04, 0.07, 0.35], "900 K": [-0.05, -0.05, 0.03, 0.33]}, "conductivity_mass_in_electron_masses": {"300 K": [0.27, 0.28, 0.31, 0.47], "600 K": [0.32, 0.32, 0.34, 0.48], "900 K": [0.37, 0.37, 0.38, 0.51]}, "seebeck_mass_in_electron_masses": {"300 K": [0.85, 0.91, 0.99, 0.93], "600 K": [0.93, 0.93, 0.93, 0.87], "900 K": [0.91, 0.91, 0.91, 0.85]}, "highest_power_factor_over_relaxation_time_1e10_W_per_m_K2_s": {"300 K": 14, "600 K": 29, "900 K": 43}, "doping_at_that_power_factor_per_cm3": {"300 K": 7e+19, "600 K": 2e+20, "900 K": 3e+20}, "seebeck_coefficient_at_that_power_factor_microvolt_per_K": {"300 K": -146, "600 K": -154, "900 K": -139}, "gap_of_these_bands_eV": 0.17}, "ground_state": {"method": "r²SCAN+rVV10", "program": "dft", "energy_above_hull_meV_per_atom": 47, "magnetic_order": "none"}, "notes_on_the_results": {"notes": ["The undoped crystal's own electrons and holes change the coefficient by 10 μV/K or more up to 10¹⁸ per cm³ at 300 K, up to 10¹⁹ at 600 K and up to 10²⁰ at 900 K, and the second set's often at heavier doping and lower temperature too. Those values hang on the gap, and on giving electrons and holes the same relaxation time. r²SCAN usually makes a gap too narrow. HSE06 gives these bands a gap of 0.55 eV.", "The bands have a gap of 0.17 eV, against a gap of 0.19 eV without spin–orbit coupling.", "Within 0.3 eV of their bottom, the conduction bands have minima at Γ (one valley) and at the zone-boundary point k = (0.5, 0, −0.5) (one valley, 0.04 eV higher). Here k is in the reciprocal axes of the conventional cell. Valleys with a barrier of under 15 meV between them count as one.", "The values without an axis are for grains of all orientations side by side. In so low a symmetry the axes are the conductivity's principal ones, which are found anew at each doping and temperature. It can conduct under 5% as well along the third as it does at best, so the coefficient there is of little use, and a few carriers of the other sign can set it.", "The remaining notes are on the crystal's structure and ground state.", "In r²SCAN+rVV10, a gap as narrow as this crystal's is often half the real one, or less."]}, "run_times": {"this_property": ["r²SCAN single point, 2 runs (6 atoms): 6 s (80 k-points) and 9 s (324 k-points) on 4 vCPUs (AMD EPYC).", "r²SCAN single point with band energies (6 atoms, 180 k-points, bands at 295 k-points): 7 s on 16 vCPUs (AMD EPYC).", "r²SCAN single point with band energies (6 atoms, 180 k-points, bands at 21 k-points): 8 s on 4 vCPUs (AMD EPYC).", "r²SCAN+SOC single point with band energies, 3 runs (6 atoms, 144 k-points): from 7 s (bands at 198 k-points) to 11 s (bands at 100 k-points) on 16 vCPUs, summing to 25 s.", "BoltzTraP2, band interpolation and Boltzmann transport (6 atoms, 5 bands, 532 irreducible k-points): 6 s on 4 vCPUs (AMD EPYC).", "BoltzTraP2, band interpolation and search for valleys (6 atoms, 5 bands, 532 irreducible k-points): 5 s on 4 vCPUs (AMD EPYC).", "Together these used 11 vCPU-minutes."]}}